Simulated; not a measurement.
{"formula": "Sc6GaSb2", "space_group": "P-62m", "property": "Mössbauer parameters", "of": {"nucleus": "121Sb"}, "method": {"name": "r²SCAN", "program": "dft", "known_error": "In our tests its isomer shifts missed 16 measured ones by 0.5 mm/s on average, and its quadrupole couplings missed 83 measured ones of various elements, three of them Sb's, by 10% in the median."}, "notes": ["The parameters are for atoms at rest. Velocities are for the γ ray of 37.13 keV. The coupling is eQVzz, for the ground level's tabulated quadrupole moment Q of −543 mb (Stone, IAEA, INDC(NDS)-0833, 2021).", "The hyperfine field rests on the calculated magnetic order, leaves out its orbital and dipolar parts, and isn't given as a value. At Sb in Pd₂MnSb it was 15% too large (Phys. Rev. C 13, OSTI 7362589).", "The isomer shift is against InSb, from the density at the nucleus by a straight line that is fitted to the measured shifts of 16 sites. In our tests that line put InSb itself at +0.47 mm/s, and not at zero. How well it ranks similar crystals hasn't been tested.", "Spin–orbit coupling is left out, which can move the gradients at and beside Sb. In our tests it moved some heavy elements' by next to nothing, and Bi's in Bi₂Se₃ by over half.", "The gradients are those of the magnetic state, whose order, uneven filling of the orbitals or slight distortion can give a site a gradient or an asymmetry that the structure's symmetry forbids.", "The remaining notes are on the crystal's structure and ground state.", "r²SCAN can give a metal moments that are too large, or that the real one lacks, and can choose the wrong order."], "structure": {"cell": {"a": 7.584, "c": 4.136}, "sites": [["Sc", "3f", 0.4038, 0, 0], ["Sc", "3g", 0.7598, 0, 0.5], ["Ga", "1a", 0, 0, 0], ["Sb", "2d", "1/3", "2/3", 0.5]], "relaxed_in": "r²SCAN", "starting_structure": "a calculated one from the Alexandria database"}, "values": {"sites": {"Sb": {"isomer_shift_mm_per_s": 1.92, "quadrupole_coupling_mm_per_s": -0.61, "Vzz_1e21_V_per_m2": 1.4, "asymmetry": 0, "Vzz_axis": "along c", "contact_hyperfine_field_T": null}}}, "ground_state": {"method": "r²SCAN", "program": "dft", "energy_above_hull_meV_per_atom": 0, "magnetic_order": "ferromagnetic"}, "notes_on_the_results": {"notes": ["At Sb the calculation gives a contact hyperfine field of −3.6 T, counted as positive along the crystal's net spin moment.", "By Löwdin's projections, Sb's valence shell holds 1.56 s and 4.14 p electrons, of which the p orbital along the axis of Vzz holds 1.38 electrons, and the two across it 1.38 each on average. These counts move charge from anions to cations, so they compare only between sites with like neighbours, and to about 0.03 electron. In our tests an imbalance of under 0.2 electron followed the gradient poorly. In a few test crystals an s electron was worth about −19 mm/s of shift, and a p electron +1."]}, "run_times": {"this_property": ["r²SCAN single point with electric field gradients, 2 runs (9 atoms, spin-polarised): 55 s (1,215 k-points) and 1.8 min (2,420 k-points) on 16 vCPUs (AMD EPYC).", "r²SCAN single point (9 atoms, 576 k-points, spin-polarised): 2.3 min on 4 vCPUs (AMD EPYC).", "Together these used 53 vCPU-minutes."]}}